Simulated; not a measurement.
{"material": "amorphous Ge₂₀Sb₁₁Te₆₉", "family": "selector and phase-change alloys", "design": {"base": "Te", "second": "Ge", "second_percent": 20, "third": "Sb", "third_percent": 11, "fourth": null, "fourth_percent": 0}, "nominal_atomic_percent": {"Ge": 20.0, "Sb": 11.0, "Te": 69.0}, "method": "One cell of this glass, which learned potentials quenched from the melt and DFT then relaxed. One cell's values scatter about the glass's. The melts were cooled under a load, which was chosen to bring six trial glasses near their measured densities. So fast a quench leaves more disorder than a real glass has, and the composition may really crystallise or unmix. VASP then calculated the cells in r²SCAN+rVV10 at one k-point, without spin. A cell counts as relaxed if no force is over 0.15 eV/Å. A learned potential proposes how the ions follow a strain or a field, and directions in which it slides are pinned. That can leave one cell's modulus a fifth too high. The moduli are Voigt's averages, an upper bound. Neighbours are counted within 0.4 Å of the sum of their covalent radii but not across four-membered rings, and their means are over the atoms. The mean bond length averages each kind of bond's median. The formation energy is from the elements' crystals and molecules, whose runs had their own cutoff and k-meshes, with no correction. The electrons' responses are plain r²SCAN's. The spectrum is of independent electrons on a finer mesh, with the empty bands raised by HSE06's shift. Tauc's line is fitted where α is 100,000 to 400,000 per cm. The index is at 1550 nm, from that spectrum alone. The index leaves out the defects' absorption, below the Tauc gap or under 0.25 eV in r²SCAN. A nearly gapless cell's index can be a fifth from the others'.", "check_against_measurements": {"summary": "Against measurements on chalcogenide films and glasses, this method's mean error, and its root-mean-square error in a change, were: density 3% low and 4% (32 cases, and 1 with no value); Young's modulus 14% low and 20% (32 cases); index 7% high and 11% (18 cases); dielectric constant κ 4% high and 24% (8 cases, and 2 with no value); Tauc gap 22% low and 29% (27 cases). Over amorphous materials of all sorts, they were 1% high and 2% for 50 bond lengths, and 1% high and 13% for 53 coordination numbers. Between like materials the Tauc gap did no better than predicting no change. There were too few cases to judge dielectric constant κ. No formation energy or thermal conductivity was compared.", "properties": {"density": {"bar": "met", "least_change_taken_as_resolved": "10%"}, "Young's modulus": {"bar": "missed, with an error in a change of 20%, against a bar of 13% and 44% for predicting no change", "least_change_taken_as_resolved": "22%"}, "refractive index": {"bar": "missed, with an error in a change of 11%, against a bar of 3.5% and 22% for predicting no change", "least_change_taken_as_resolved": "13%"}, "mean bond length": {"bar": "missed, with an error in a change of 2.7% among films, against a bar of 2% and 22% for predicting no change", "least_change_taken_as_resolved": "4%"}, "mean coordination number": {"bar": "missed, with an error in a change of 13% (15% among films), against a bar of 10% and 69% for predicting no change", "least_change_taken_as_resolved": "17%"}}, "failed": {"Tauc gap, between like materials": "an error in a change of 29%, against a bar of 9% and 24% for predicting no change"}}, "atoms_in_the_cell": {"Ge": 20, "Sb": 12, "Te": 70}, "density_g_per_cm3": 5.634, "youngs_modulus_gpa": 22.313, "mean_coordination": 2.529, "mean_bond_length_angstrom": 2.769, "formation_energy_ev_per_atom": 0.046, "bulk_modulus_gpa": 16.237, "shear_modulus_gpa": 8.778, "failures": [], "structure_from_the_learned_potential": {"cubic_cell_side_angstrom": 15.029, "positions_angstrom": {"Ge": [[14.849, 3.73, 1.866], [6.755, 12.339, 5.122], [3.243, 0.466, 8.676], [0.671, 5.498, 12.515], [3.917, 11.625, 0.993], [2.041, 12.349, 13.146], [10.289, 0.993, 9.655], [2.787, 14.337, 5.487], [14.191, 4.702, 9.208], [2.208, 10.614, 5.45], [14.942, 11.462, 0.889], [8.07, 12.769, 9.118], [10.502, 7.299, 13.049], [8.289, 8.55, 1.153], [7.488, 12.716, 1.402], [4.773, 8.84, 9.025], [2.894, 2.159, 3.452], [3.763, 5.89, 5.542], [12.986, 7.765, 10.831], [7.03, 7.314, 6.157]], "Sb": [[6.233, 1.196, 10.353], [9.09, 4.244, 10.715], [14.413, 0.657, 14.579], [11.091, 3.113, 2.135], [10.743, 4.48, 6.475], [5.316, 5.015, 9.432], [7.17, 4.288, 3.32], [9.656, 9.307, 9.006], [4.206, 12.208, 8.765], [14.437, 8.842, 4.155], [1.789, 8.64, 13.878], [10.157, 14.989, 6.617]], "Te": [[4.356, 6.821, 11.465], [1.807, 13.976, 11.123], [6.588, 6.901, 14.759], [8.678, 9.542, 6.377], [14.525, 12.611, 10.011], [12.483, 2.829, 8.038], [14.605, 6.883, 14.501], [2.584, 10.217, 9.946], [6.792, 14.139, 7.275], [14.602, 11.712, 4.076], [11.782, 8.718, 5.142], [4.567, 7.805, 3.964], [10.558, 0.552, 1.115], [5.347, 2.587, 0.556], [11.605, 9.523, 12.271], [4.242, 1.332, 6.253], [0.613, 7.436, 10.72], [1.978, 9.68, 1.571], [4.219, 12.822, 3.944], [1.663, 12.694, 7.169], [1.503, 3.736, 8.072], [4.154, 0.593, 12.415], [12.986, 14.758, 6.592], [3.258, 6.673, 7.97], [1.64, 13.637, 0.376], [13.841, 2.83, 4.164], [6.291, 10.511, 2.139], [8.958, 4.309, 0.622], [8.337, 2.652, 8.483], [12.196, 8.07, 8.356], [7.587, 1.21, 14.679], [6.255, 13.751, 14.356], [4.716, 0.416, 2.329], [10.601, 12.051, 8.845], [8.622, 10.143, 13.96], [14.676, 3.318, 11.544], [3.161, 5.139, 13.333], [0.701, 1.063, 8.056], [4.242, 10.995, 13.361], [9.669, 2.322, 4.924], [10.731, 6.842, 0.639], [12.475, 14.048, 13.266], [13.032, 14.804, 10.697], [8.737, 6.417, 4.218], [12.462, 9.223, 0.987], [13.05, 3.534, 15.021], [4.961, 5.729, 2.137], [13.084, 14.637, 1.819], [0.681, 8.72, 6.654], [10.087, 13.133, 4.458], [10.529, 2.214, 12.104], [4.801, 10.26, 6.695], [12.683, 11.985, 6.159], [3.178, 2.547, 10.441], [0.84, 6.081, 2.388], [6.683, 10.899, 10.231], [1.471, 4.807, 4.864], [12.008, 5.547, 11.826], [5.772, 4.302, 5.949], [7.704, 14.407, 3.447], [15.018, 10.706, 13.12], [10.795, 10.229, 2.915], [7.592, 6.678, 8.777], [1.036, 0.249, 3.837], [8.464, 14.443, 11.12], [12.616, 5.373, 4.486], [9.856, 12.123, 0.496], [6.615, 3.562, 11.915], [1.863, 2.542, 0.853], [7.994, 7.345, 12.302]]}}, "structure_relaxed_by_dft": {"cubic_cell_side_angstrom": 15.171, "positions_angstrom": {"Ge": [[14.94, 3.817, 1.74], [6.631, 12.353, 5.283], [3.498, 0.699, 8.851], [0.577, 5.556, 12.556], [4.118, 11.807, 0.998], [2.148, 12.423, 13.307], [10.078, 0.742, 9.896], [2.841, 14.588, 5.629], [14.228, 4.738, 9.279], [2.354, 10.75, 5.462], [0.091, 11.455, 0.929], [7.906, 12.655, 9.268], [10.54, 7.48, 12.968], [8.462, 8.693, 1.074], [7.56, 12.835, 1.659], [4.576, 8.772, 9.231], [2.83, 2.344, 3.447], [4.087, 5.819, 5.634], [12.894, 7.743, 10.674], [7.541, 7.818, 5.711]], "Sb": [[6.06, 1.011, 10.669], [8.994, 4.204, 10.626], [14.417, 0.739, 14.669], [11.302, 3.066, 2.479], [10.961, 4.626, 6.53], [5.087, 4.905, 9.625], [7.563, 4.13, 3.605], [9.28, 8.902, 8.977], [4.05, 12.266, 9.007], [14.59, 9.085, 3.955], [2.018, 8.784, 14.064], [10.342, 14.605, 7.118]], "Te": [[4.383, 6.815, 11.63], [1.835, 14.075, 11.291], [6.814, 6.931, 14.864], [8.765, 10.064, 6.423], [14.683, 12.597, 10.326], [12.648, 2.877, 8.045], [14.721, 7.001, 14.59], [2.457, 10.219, 10.125], [6.723, 14.109, 7.437], [14.852, 11.973, 4.088], [11.938, 9.1, 4.977], [5.163, 7.902, 4.399], [10.638, 0.525, 1.408], [5.325, 3.03, 0.542], [11.632, 9.653, 12.048], [4.349, 1.437, 6.358], [0.407, 7.514, 10.782], [2.226, 9.689, 1.635], [4.248, 13.174, 3.916], [1.723, 12.83, 7.257], [1.412, 3.74, 7.996], [4.062, 0.677, 12.671], [13.156, 14.787, 6.908], [3.16, 6.544, 8.014], [1.679, 13.647, 0.426], [14.122, 3.104, 4.205], [6.379, 10.557, 2.198], [9.161, 4.296, 0.85], [8.358, 2.425, 8.522], [12.022, 7.755, 8.216], [7.914, 1.865, 0.126], [5.905, 14.235, 0.174], [4.827, 0.635, 2.405], [10.448, 12.183, 8.747], [8.621, 10.316, 14.002], [14.752, 3.346, 11.578], [3.046, 5.195, 13.454], [0.82, 0.992, 8.384], [4.33, 10.971, 13.545], [9.908, 2.427, 5.013], [10.957, 7.105, 0.392], [12.343, 14.439, 13.367], [13.067, 14.797, 10.74], [9.08, 6.497, 4.046], [12.599, 9.363, 0.827], [13.138, 3.446, 15.063], [5.365, 5.482, 2.177], [13.255, 14.805, 1.843], [0.81, 8.736, 6.373], [10.481, 13.146, 4.632], [10.495, 2.289, 12.062], [4.738, 10.317, 6.962], [12.996, 12.035, 6.199], [2.983, 3.037, 10.294], [0.798, 6.22, 1.917], [6.787, 10.596, 10.324], [1.859, 4.778, 4.58], [12.003, 5.606, 11.901], [6.104, 4.241, 6.193], [7.972, 14.325, 3.811], [0.08, 10.752, 13.305], [11.014, 10.608, 2.724], [7.593, 6.693, 8.076], [1.032, 0.433, 4.053], [8.224, 14.341, 11.343], [12.818, 5.584, 4.516], [9.723, 12.464, 0.246], [6.587, 3.475, 12.029], [1.778, 2.432, 0.924], [8.025, 7.459, 12.304]]}}, "run_times": ["melt and quench on a learned NEP in LAMMPS, and an anneal on PET-MAD-S 1.6, 6 runs (98 to 102 atoms): 685 to 958 s each on 4 vCPUs (AMD EPYC, Intel Xeon).", "r²SCAN+rVV10 relaxation in VASP, 6 runs (98 to 102 atoms): 1,053 to 2,150 s each on 16 vCPUs (AMD EPYC, Intel Xeon).", "r²SCAN response to a field in VASP, with no result, 3 runs: 91 to 5,449 s each on 16 vCPUs (AMD EPYC, Intel Xeon).", "r²SCAN+rVV10 elastic constants in VASP, 6 runs (98 to 102 atoms): 870 to 1,681 s each on 16 vCPUs (AMD EPYC, Intel Xeon).", "HSE06 levels in VASP, 4 runs (98 to 102 atoms): 227 to 277 s each on 16 vCPUs (AMD EPYC, Intel Xeon).", "r²SCAN optical spectrum in VASP, 4 runs (98 to 102 atoms): 675 to 1,144 s each on 16 vCPUs (AMD EPYC, Intel Xeon).", "r²SCAN response to a field in VASP (102 atoms): 3,521 s on 16 vCPUs (AMD EPYC).", "r²SCAN+rVV10 force constants in VASP (102 atoms): 521 s on 16 vCPUs (Intel Xeon)."]}